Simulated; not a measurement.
{"series": "The ions of Ni(MeCp)₂₋ₙHₙ, in the gas", "what_changes": "the number of MeCp ligands that H replaces, n", "about": "These values are gathered from the members' own records, and the series may have further members that aren't given here. A pair of members is compared in the methods that have both. The methods disagree on it if two put it in opposite orders, each by more than any stated margin, and it's otherwise too close to tell if one is within that margin. Signs are counted likewise. A percentage is null where the mean size is within the margin. Agreement between methods doesn't show that they're right.", "quantities": [{"quantity": "the vertical ionisation energy, in eV", "methods_and_checks": ["Single points in PySCF, in a triple-zeta basis with diffuse functions (quadruple zeta for CCSD(T)), on ωB97X-D3(BJ) structures, with a shared spin–orbit shift and, unless the value is vertical, zero-point energy. A member may never have been made. The check that follows covers only the members that are marked as within it. On 24 measured vertical ionisation energies of transition metals' compounds (d⁰ and d¹⁰ halides and oxides, metallocenes and two carbonyls), ωB97M-V is off by a mean of 0.22 eV (2.3%), which passes the limit of 5% that was set beforehand, as do its trends."], "members": [{"member": "Ni(MeCp)2", "note": "It's within the check. In the reference determinant of B2GP-PLYP-D3(BJ), Ni(MeCp)2⁺ at the neutral's structure is a mixture of spins (⟨S²⟩ is 1.40, against 0.75 for a pure doublet), which makes B2GP-PLYP-D3(BJ) less sure.", "ωB97M-V": 6.63, "PBE0-D3(BJ)": 6.47, "r²SCAN-D4": 6.13, "B2GP-PLYP-D3(BJ)": 6.65}, {"member": "Ni(MeCp)H", "note": "In ωB97M-V, Ni(MeCp)H⁺ at the neutral's structure is a mixture of spins (⟨S²⟩ is 1.13, against 0.75 for a pure doublet), and no energy is corrected for that.", "ωB97M-V": 8.12, "PBE0-D3(BJ)": 8.03, "r²SCAN-D4": 7.78, "B2GP-PLYP-D3(BJ)": 8.29, "CCSD(T)": 8.11}, {"member": "NiH2", "note": "The methods disagree on the spin of NiH2: the singlet is lower in B2GP-PLYP-D3(BJ), by up to 0.54 eV. The relaxed NiH2 is taken as the triplet in every method. In ωB97M-V, NiH2⁺ at the neutral's structure is a mixture of spins (⟨S²⟩ is 1.18, against 0.75 for a pure doublet), and no energy is corrected for that.", "ωB97M-V": 9.94, "PBE0-D3(BJ)": 9.8, "r²SCAN-D4": 9.8, "B2GP-PLYP-D3(BJ)": 9.84, "CCSD(T)": 9.74}], "agreement": {"margin": 0.05, "all methods": {"on_each_member's_sign": {"agree": 3, "disagree": 0}, "on_each_pair's_order": {"agree": 3, "disagree": 0}}, "PBE0-D3(BJ) against ωB97M-V": {"on_each_member's_sign": {"agree": 3, "disagree": 0}, "on_each_pair's_order": {"agree": 3, "disagree": 0}, "mean_difference": -0.13, "mean_absolute_difference_as_percent_of_the_mean_size": 1.6, "mean_absolute_difference_in_changes_between_members_as_percent_of_their_mean_size": 2.1}, "r²SCAN-D4 against ωB97M-V": {"on_each_member's_sign": {"agree": 3, "disagree": 0}, "on_each_pair's_order": {"agree": 3, "disagree": 0}, "mean_difference": -0.327, "mean_absolute_difference_as_percent_of_the_mean_size": 4.0, "mean_absolute_difference_in_changes_between_members_as_percent_of_their_mean_size": 10.9}, "B2GP-PLYP-D3(BJ) against ωB97M-V": {"on_each_member's_sign": {"agree": 3, "disagree": 0}, "on_each_pair's_order": {"agree": 3, "disagree": 0}, "mean_difference": 0.03, "mean_absolute_difference_as_percent_of_the_mean_size": 1.2, "mean_absolute_difference_in_changes_between_members_as_percent_of_their_mean_size": 8.2}, "CCSD(T) against ωB97M-V": {"on_each_member's_sign": {"agree": 2, "disagree": 0}, "on_each_pair's_order": {"agree": 1, "disagree": 0}, "mean_difference": -0.105, "mean_absolute_difference_as_percent_of_the_mean_size": 1.2, "mean_absolute_difference_in_changes_between_members_as_percent_of_their_mean_size": 10.4}}}, {"quantity": "the adiabatic ionisation energy, in eV", "methods_and_checks": ["Single points in PySCF, in a triple-zeta basis with diffuse functions (quadruple zeta for CCSD(T)), on ωB97X-D3(BJ) structures, with a shared spin–orbit shift and, unless the value is vertical, zero-point energy. A member may never have been made. Each ion has the lowest form that any start reached. Other isomers weren't searched for, and may lie lower. The check that follows covers only the members that are marked as within it. On 23 measured adiabatic ionisation energies of transition metals' compounds (small oxides, carbonyls, Cp compounds and three monofluorides), ωB97M-V is off by a mean of 0.22 eV (2.9%), which passes the limit of 5% that was set beforehand, as do its trends."], "members": [{"member": "Ni(MeCp)2", "note": "It's within the check. In the reference determinant of B2GP-PLYP-D3(BJ), Ni(MeCp)2⁺ is a mixture of spins (⟨S²⟩ is 1.24, against 0.75 for a pure doublet), which makes B2GP-PLYP-D3(BJ) less sure.", "ωB97M-V": 6.29, "PBE0-D3(BJ)": 6.15, "r²SCAN-D4": 5.82, "B2GP-PLYP-D3(BJ)": 6.15}, {"member": "Ni(MeCp)H", "note": "In the reference determinant of CCSD(T), Ni(MeCp)H⁺ is a mixture of spins (⟨S²⟩ is 1.13, against 0.75 for a pure doublet), which makes CCSD(T) and B2GP-PLYP-D3(BJ) less sure.", "ωB97M-V": 7.67, "PBE0-D3(BJ)": 7.61, "r²SCAN-D4": 7.37, "B2GP-PLYP-D3(BJ)": 7.86, "CCSD(T)": 7.53}, {"member": "NiH2", "note": "NiH2⁺ has 1 new H–H contact at a bonding distance (0.78 Å). So this value isn't comparable with an intact ion's. The methods disagree on the spin of NiH2: the singlet is lower in B2GP-PLYP-D3(BJ), by up to 0.54 eV. The relaxed NiH2 is taken as the triplet in every method.", "ωB97M-V": 7.26, "PBE0-D3(BJ)": 7.37, "r²SCAN-D4": 7.93, "B2GP-PLYP-D3(BJ)": 6.69, "CCSD(T)": 7.19}], "agreement": {"margin": 0.05, "all methods": {"on_each_member's_sign": {"agree": 3, "disagree": 0}, "on_each_pair's_order": {"agree": 2, "disagree": 1}}, "PBE0-D3(BJ) against ωB97M-V": {"on_each_member's_sign": {"agree": 3, "disagree": 0}, "on_each_pair's_order": {"agree": 3, "disagree": 0}, "mean_difference": -0.03, "mean_absolute_difference_as_percent_of_the_mean_size": 1.5, "mean_absolute_difference_in_changes_between_members_as_percent_of_their_mean_size": 18.1}, "r²SCAN-D4 against ωB97M-V": {"on_each_member's_sign": {"agree": 3, "disagree": 0}, "on_each_pair's_order": {"agree": 2, "disagree": 1}, "mean_difference": -0.0333, "mean_absolute_difference_as_percent_of_the_mean_size": 6.8, "mean_absolute_difference_in_changes_between_members_as_percent_of_their_mean_size": 82.6}, "B2GP-PLYP-D3(BJ) against ωB97M-V": {"on_each_member's_sign": {"agree": 3, "disagree": 0}, "on_each_pair's_order": {"agree": 3, "disagree": 0}, "mean_difference": -0.173, "mean_absolute_difference_as_percent_of_the_mean_size": 4.2, "mean_absolute_difference_in_changes_between_members_as_percent_of_their_mean_size": 55.1}, "CCSD(T) against ωB97M-V": {"on_each_member's_sign": {"agree": 2, "disagree": 0}, "on_each_pair's_order": {"agree": 1, "disagree": 0}, "mean_difference": -0.105, "mean_absolute_difference_as_percent_of_the_mean_size": 1.4, "mean_absolute_difference_in_changes_between_members_as_percent_of_their_mean_size": 17.1}}}, {"quantity": "the adiabatic electron affinity, in eV", "methods_and_checks": ["Single points in PySCF, in a triple-zeta basis with diffuse functions (quadruple zeta for CCSD(T)), on ωB97X-D3(BJ) structures, with a shared spin–orbit shift and, unless the value is vertical, zero-point energy. A member may never have been made. Each ion has the lowest form that any start reached. Other isomers weren't searched for, and may lie lower. The check that follows covers only the members that are marked as within it. On 36 measured adiabatic electron affinities of transition metals' compounds (mostly oxides and carbonyls, with only two halides), ωB97M-V is off by a mean of 0.20 eV (9.8%), which passes the limit of 12% that was set beforehand, as do its trends."], "members": [{"member": "Ni(MeCp)2", "ωB97M-V": 0.58, "PBE0-D3(BJ)": 0.51, "r²SCAN-D4": 0.43, "B2GP-PLYP-D3(BJ)": 1.15}, {"member": "Ni(MeCp)H", "note": "The double hybrid lies 0.61 eV outside the other functionals' range for this value. Either side may be wrong, as where one determinant describes a species badly.", "ωB97M-V": 1.22, "PBE0-D3(BJ)": 1.09, "r²SCAN-D4": 1.02, "B2GP-PLYP-D3(BJ)": 1.83, "CCSD(T)": 1.24}, {"member": "NiH2", "note": "The methods disagree on the spin of NiH2: the singlet is lower in B2GP-PLYP-D3(BJ), by up to 0.54 eV. The relaxed NiH2 is taken as the triplet in every method. In B2GP-PLYP-D3(BJ) the adiabatic affinity is above the vertical detachment energy, by up to 0.15 eV in electronic energy, which a method's own lowest structures and states couldn't give. These are single points on ωB97X-D3(BJ)'s, so at least one of the two values is poor there.", "ωB97M-V": 1.81, "PBE0-D3(BJ)": 1.7, "r²SCAN-D4": 1.66, "B2GP-PLYP-D3(BJ)": 2.33, "CCSD(T)": 1.87}], "agreement": {"margin": 0.05, "all methods": {"on_each_member's_sign": {"agree": 3, "disagree": 0}, "on_each_pair's_order": {"agree": 3, "disagree": 0}}, "PBE0-D3(BJ) against ωB97M-V": {"on_each_member's_sign": {"agree": 3, "disagree": 0}, "on_each_pair's_order": {"agree": 3, "disagree": 0}, "mean_difference": -0.103, "mean_absolute_difference_as_percent_of_the_mean_size": 8.6, "mean_absolute_difference_in_changes_between_members_as_percent_of_their_mean_size": 4.9}, "r²SCAN-D4 against ωB97M-V": {"on_each_member's_sign": {"agree": 3, "disagree": 0}, "on_each_pair's_order": {"agree": 3, "disagree": 0}, "mean_difference": -0.167, "mean_absolute_difference_as_percent_of_the_mean_size": 13.9, "mean_absolute_difference_in_changes_between_members_as_percent_of_their_mean_size": 4.1}, "B2GP-PLYP-D3(BJ) against ωB97M-V": {"on_each_member's_sign": {"agree": 3, "disagree": 0}, "on_each_pair's_order": {"agree": 3, "disagree": 0}, "mean_difference": 0.567, "mean_absolute_difference_as_percent_of_the_mean_size": 47.1, "mean_absolute_difference_in_changes_between_members_as_percent_of_their_mean_size": 7.3}, "CCSD(T) against ωB97M-V": {"on_each_member's_sign": {"agree": 2, "disagree": 0}, "on_each_pair's_order": {"agree": 1, "disagree": 0}, "mean_difference": 0.04, "mean_absolute_difference_as_percent_of_the_mean_size": 2.6, "mean_absolute_difference_in_changes_between_members_as_percent_of_their_mean_size": 6.8}}}, {"quantity": "the peak of the total cross section for ionisation by electrons, in Å²", "methods_and_checks": ["The binary-encounter-Bethe (BEB) model, on PySCF's Hartree–Fock orbitals with its threshold moved to DFT's ionisation energy, or on G₀W₀'s levels from ωB97X-D3(BJ). Both have core potentials beyond Ne. On 1 measured peak cross section of a transition metal's compound, BEB on Hartree–Fock's levels is off by 0.30 Å² (2.0%), but that is too few to judge."], "members": [{"member": "Ni(MeCp)2", "BEB on Hartree–Fock's levels": 29.0, "BEB on G₀W₀'s levels": 33.9}, {"member": "Ni(MeCp)H", "BEB on Hartree–Fock's levels": 15.9, "BEB on G₀W₀'s levels": 18.1}, {"member": "NiH2", "note": "The methods disagree on the spin of NiH2: the singlet is lower in B2GP-PLYP-D3(BJ), by up to 0.54 eV. The relaxed NiH2 is taken as the triplet in every method.", "BEB on Hartree–Fock's levels": 4.13, "BEB on G₀W₀'s levels": 4.45}], "agreement": {"BEB on G₀W₀'s levels against BEB on Hartree–Fock's levels": {"on_each_member's_sign": {"agree": 3, "disagree": 0}, "on_each_pair's_order": {"agree": 3, "disagree": 0}, "mean_difference": 2.47, "mean_absolute_difference_as_percent_of_the_mean_size": 15.1, "mean_absolute_difference_in_changes_between_members_as_percent_of_their_mean_size": 18.4}}}, {"quantity": "the mean static electronic polarisability, in Å³", "methods_and_checks": ["ωB97M-V without its VV10 term, in PySCF, with all electrons in x2c-TZVPPall and diffuse functions. The polarisability is the electronic part alone, from the dipole in small static fields. The check that follows covers only the members that are marked as within it. On 16 measured polarisabilities (of hydrides, halides, three metallocenes and OsO4), ωB97M-V is off by a mean of 0.31 Å³ (3.6%), which passes the limit of 6% that was set beforehand, as do its trends."], "members": [{"member": "Ni(MeCp)2", "ωB97M-V": 22.8}, {"member": "Ni(MeCp)H", "ωB97M-V": 13.9}, {"member": "NiH2", "note": "The methods disagree on the spin of NiH2: the singlet is lower in B2GP-PLYP-D3(BJ), by up to 0.54 eV. The relaxed NiH2 is taken as the triplet in every method.", "ωB97M-V": 4.92}]}]}